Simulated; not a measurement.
{"formula": "HfCo6Al5", "space_group": "Cmmm", "property": "magnetic moments under pressure", "method": {"name": "r²SCAN, from cells of slightly less and more volume with the shape and atoms relaxed, at 0 K", "program": "dft", "known_error": "In our tests of r²SCAN on three strongly magnetic metals, the net moment's fall with pressure was within 12% of the measured one in two of them, but three times too small in YFe₂, and in 29 crystals whose d ln m/d ln V was 1 or more, another meta-GGA found no magnetic order in half, and typically differed by a factor of two in the rest."}, "notes": ["The values leave out spin–orbit coupling.", "The remaining notes are on the crystal's structure and ground state.", "r²SCAN puts the magnetic metals Cr, Fe and Co too low in energy beside many of their compounds, so one that has been made can seem unstable, most of all where that element is among its competing phases.", "r²SCAN can give a metal moments that are too large, or that the real one lacks, and can choose the wrong order."], "structure": {"cell": {"a": 4.129, "b": 12.391, "c": 5.717}, "sites": [["Hf", "2a", 0, 0, 0], ["Co", "4l", 0, 0.5, 0.261], ["Co", "8n", 0, 0.1695, 0.2569], ["Al", "2d", 0, 0, 0.5], ["Al", "4i", 0, 0.3303, 0], ["Al", "4j", 0, 0.3343, 0.5]], "relaxed_in": "r²SCAN", "starting_structure": "a calculated one from the Alexandria database"}, "values": {"log_moment_slope_with_log_volume": 2.61, "hydrostatic_bulk_modulus_GPa": 171}, "ground_state": {"method": "r²SCAN", "program": "dft", "energy_above_hull_meV_per_atom": 42, "magnetic_order": "antiferromagnetic"}, "notes_on_the_results": {"notes": ["With 2% less and more volume (steps of 0.02 in ln V), and the shape and atoms relaxed, in the same magnetic order, the pressure changes by +3.57 and −3.26 GPa, which is a bulk modulus of 171 GPa. Each 1% of volume changes a by 0.35%, b by 0.35% and c by 0.29%.", "The integral of the spin density's size, which is 0.48 μB per atom, changes by −5.14% when squeezed and by +5.30% when stretched, so d ln m/d ln V is 2.61."]}, "run_times": {"this_property": ["r²SCAN relaxation in a fixed cell, 6 runs (12 atoms, 576 k-points, spin-polarised): from 27 s (1 step) to 60 s (3 steps) on 16 vCPUs (AMD EPYC), summing to 4.4 min."]}}